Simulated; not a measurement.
{"formula": "Mg3CrI8", "space_group": "C2/m", "property": "magnetocrystalline anisotropy and orbital moments", "method": {"name": "r²SCAN with spin–orbit coupling, in the projected form, by second variation", "program": "dft", "known_error": "Our tests hardly cover such a crystal, and so don't give its error. r²SCAN has no unique form for spins that can tilt. On 60 random magnets with small cells, in the DFT code but with older PAW data and coarser k-meshes, the spin–orbit part in its multicollinear form, which we trust less, differed from the projected form's by a median of 21%, and had the other sign for 6. In the projected form, second variation came within 10% of self-consistent runs for 56 of the 58 of those that had both."}, "notes": ["These values belong to the calculated collinear order, which may well not be the real one, and another order would have others.", "The anisotropy is for 0 K, and includes the dipolar energy. We haven't tested the orbital moments against measurements.", "An element's sites are numbered as they come in the structure.", "The remaining notes are on the crystal's structure and ground state.", "In our tests on five chlorides and bromides, the gap in r²SCAN with a U was up to 1.5 eV too narrow.", "r²SCAN+U+rVV10 can choose the wrong magnetic order, or give one to a crystal that really has none."], "caution": "Some of these results are doubtful; see the notes after them.", "values": {"anisotropy_constant_MJ_per_m3": 0.051, "anisotropy_energy_meV_per_magnetic_atom": 0.13, "easy_axis": "[0.16 0 1]", "hard_axis": "[1 0 0.62]", "direction_is_clear_of_the_known_error": null, "spin_magnetisation_T": 0.11, "orbital_moments_μB": {"spins along [0.16 0 1]": {"Cr": 0.024, "I2": 0.01}, "spins along b": {"Cr": 0.024, "I2": 0.011}}}, "structure": {"cell": {"a": 14.23, "b": 8.354, "c": 8.426, "beta": 125.36}, "sites": [["Mg", "2a", 0, 0, 0], ["Mg", "4e", 0.25, 0.25, 0], ["Cr", "2b", 0, 0.5, 0], ["I", "4i", 0.2507, 0, 0.2432], ["I", "4i", 0.261, 0, 0.7637], ["I", "8j", 0.0017, 0.2468, 0.7564]], "relaxed_in": "r²SCAN+U+rVV10 (U = 1 eV on Cr)", "starting_structure": "a calculated one from the Alexandria database"}, "ground_state": {"method": "r²SCAN+U+rVV10", "program": "dft", "energy_above_hull_meV_per_atom": 10, "magnetic_order": "ferromagnetic", "kind_of_order_is_decided_in_this_method": false}, "notes_on_the_results": {"notes": ["These values may be far off, even in sign, since it is an insulator whose Cr has 4 of one spin's d orbitals, and none of the other's, over 80% full.", "Spin–orbit coupling is added to the collinear state by second variation. In r²SCAN the spin moments within atomic spheres are Cr 3.70, I2 −0.03 μB. This calculation leaves out the U, so its moments and gap differ from the ground state's. Without spin–orbit coupling, and on a rough k-mesh, the gap is about 0.1 eV.", "The easiest direction comes out as [0.16 0 1]. Spins along b cost 0.131 meV per magnetic atom more, and along [1 0 0.62], the hardest, 0.189. The barrier between the first two is K = 0.051 MJ/m³, to within about 0.002 from the k-points and their smearing. In our tests on insulators semilocal functionals have missed by as much as this K, so which direction is easiest is in some doubt.", "In meV per magnetic atom, the energy along b less that along [0.16 0 1] is made of +0.131 from spin–orbit coupling in second variation and +0.000 from the dipolar fields between the atoms (without a sample's shape). Half the change in each element's spin–orbit energy is Mg +0.000, Cr +0.015, I +0.106. That splits what two elements cause together equally between them, and would add up to the first part if second order were exact.", "Orbital moments are means over a site's atoms, projected on orthogonalised (Löwdin) atomic orbitals, in second variation, and positive where parallel to the atom's spin.", "The anisotropy field 2|K|/M would be 1.13 T and the hardness 2.22, but no field, magnetic hardness or energy product is given as a value where μ₀M is under 0.2 T.", "The dipolar part is summed over the spin density of the run without spin–orbit coupling. It leaves out each atom's field on itself, taking an atom to be all the points that lie nearest to it.", "In its projected form, r²SCAN sees the spin density only along the direction that is being tested, so a tilt of the spins away from that direction has no exchange field.", "The finest k-mesh has 840 points, with a smearing of 0.1 eV. The directions are compared by their free energies at that smearing. The PAW data and the cutoff, of 528 eV, are the defaults of the DFT code.", "The remaining notes are on the crystal's structure and ground state.", "The magnetic order is undecided, since the lowest states are too close to rank with confidence.", "The gap depends on the order: in r²SCAN+U+rVV10 and on the same k-points, another state, with opposed spins and no net moment, has a gap that is 0.50 eV wider."]}, "run_times": {"this_property": ["r²SCAN single point, 2 runs (12 atoms, spin-polarised): 14 s (48 k-points) and 29 s (105 k-points) on 8 vCPUs (Intel Xeon).", "NumPy and SciPy, dipolar sum over the spin density: 9 s on 8 vCPUs (Intel Xeon).", "r²SCAN single point with force-theorem magnetic anisotropy, continued from the converged state (12 atoms, 105 k-points, 840-point k-mesh for the non-self-consistent bands, spin-polarised): 4.6 min on 8 vCPUs (Intel Xeon).", "Together these used 43 vCPU-minutes."]}}